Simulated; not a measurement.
{"material": "amorphous C₇₁Si₂₉ at 2.052 g/cm³", "family": "covalent amorphous films", "design": {"base": "C", "second": "Si", "second_percent": 29, "third": null, "third_percent": 0, "fourth": null, "fourth_percent": 0, "packing": 73}, "nominal_atomic_percent": {"C": 71.0, "Si": 29.0}, "method": "One cell of this glass, which learned potentials quenched from the melt and DFT then relaxed. One cell's values scatter about the glass's. Springs hindered gas molecules from forming while it was hot, and where there is Si they also hinder any O from bonding to C or H. The density is an input. So fast a quench leaves far more dangling bonds than a real film has, and the composition may really crystallise or unmix. VASP then calculated the cells in r²SCAN+rVV10 at one k-point, without spin. A cell counts as relaxed if no force is over 0.15 eV/Å. A learned potential proposes how the ions follow a strain or a field, and directions in which it slides are pinned. That can leave one cell's modulus a fifth too high. The moduli are Voigt's averages, an upper bound. Neighbours are counted within 0.4 Å of the sum of their covalent radii but not across four-membered rings, and their means are over the atoms other than hydrogen. The mean bond length averages each kind of bond's median, and leaves out bonds to hydrogen. The formation energy is from the elements' crystals and molecules, whose runs had their own cutoff and k-meshes, with no correction. The electrons' responses are plain r²SCAN's. The spectrum is of independent electrons on a finer mesh, with the empty bands raised by HSE06's shift. The index is at 633 nm, from ε∞ in a finite field, with that spectrum's dispersion. A defect's absorption can pull a cell's index below √ε∞.", "check_against_measurements": {"summary": "Against measurements on deposited films, at their measured densities, this method's mean error, and its root-mean-square error in a change, were: Young's modulus 15% high and 31% (9 cases, and 4 with no value); index 31% high and 76% (10 cases, and 7 with no value); dielectric constant κ 4% low and 23% (13 cases, and 1 with no value). Over amorphous materials of all sorts, they were 1% high and 2% for 50 bond lengths, and 1% high and 13% for 53 coordination numbers. The index did no better than predicting no change. No formation energy or thermal conductivity was compared.", "properties": {"Young's modulus": {"bar": "missed, with an error in a change of 31%, against a bar of 22% and 143% for predicting no change", "least_change_taken_as_resolved": "37%"}, "dielectric constant κ": {"bar": "missed, with an error in a change of 23%, against a bar of 15% and 40% for predicting no change", "least_change_taken_as_resolved": "27%"}, "mean bond length": {"bar": "missed, with an error in a change of 2.7% among films, against a bar of 2% and 22% for predicting no change", "least_change_taken_as_resolved": "4%"}, "mean coordination number": {"bar": "missed, with an error in a change of 13% (15% among films), against a bar of 10% and 69% for predicting no change", "least_change_taken_as_resolved": "17%"}}, "failed": {"refractive index": "an error in a change of 76%, against a bar of 3.5% and 18% for predicting no change"}}, "atoms_in_the_cell": {"C": 71, "Si": 29}, "density_g_per_cm3": 2.052, "youngs_modulus_gpa": 147.962, "mean_coordination": 3.22, "mean_bond_length_angstrom": 1.765, "formation_energy_ev_per_atom": 0.554, "pressure_gpa": -4.273, "bulk_modulus_gpa": 94.799, "shear_modulus_gpa": 59.669, "hse06_gap_between_levels_at_gamma_ev": 0.244, "failures": ["It gave no response to a field. Its gap in r²SCAN is under 0.25 eV, which is too narrow for a finite field."], "structure_from_the_learned_potential": {"cubic_cell_side_angstrom": 11.05, "positions_angstrom": {"C": [[0.978, 2.645, 10.771], [1.779, 6.546, 4.048], [9.166, 10.694, 3.981], [3.245, 6.54, 6.118], [2.697, 7.635, 1.253], [10.447, 7.086, 4.488], [2.904, 6.276, 1.708], [5.393, 0.556, 2.184], [3.177, 2.488, 9.347], [9.235, 3.085, 8.658], [3.635, 2.106, 8.034], [6.863, 4.432, 8.87], [6.369, 6.315, 0.672], [1.673, 10.743, 0.337], [8.877, 5.866, 3.183], [3.472, 9.707, 4.367], [2.24, 2.596, 4.085], [5.89, 7.433, 0.755], [4.323, 6.089, 5.297], [0.974, 7.52, 6.234], [6.923, 0.335, 5.922], [9.996, 0.555, 10.028], [4.585, 5.392, 9.392], [2.85, 6.985, 9.955], [2.888, 6.07, 3.23], [2.387, 7.868, 10.93], [8.065, 6.483, 5.391], [7.244, 10.861, 7.084], [5.629, 6.012, 5.859], [8.969, 9.146, 0.121], [2.669, 7.369, 8.523], [10.369, 3.435, 4.749], [9.113, 1.511, 10.9], [2.809, 11.038, 1.113], [4.388, 1.576, 2.146], [9.085, 6.561, 4.397], [3.579, 5.856, 10.355], [3.457, 6.611, 7.533], [3.277, 8.907, 3.397], [7.861, 3.393, 9.087], [8.635, 0.382, 2.975], [7.674, 5.317, 2.815], [5.211, 5.011, 3.296], [5.748, 5.848, 7.265], [10.419, 3.696, 5.942], [0.889, 2.533, 8.195], [5.061, 10.32, 1.737], [3.696, 10.004, 1.484], [3.371, 5.409, 0.678], [10.86, 7.976, 5.555], [3.141, 8.737, 2.051], [10.315, 9.258, 5.826], [6.307, 0.943, 4.906], [6.543, 5.402, 3.691], [1.745, 2.587, 9.485], [4.769, 1.543, 7.478], [5.588, 4.396, 9.609], [1.54, 2.932, 3.008], [1.98, 6.85, 5.492], [0.393, 6.566, 3.633], [3.543, 10.569, 5.362], [6.987, 5.478, 7.873], [9.606, 9.952, 4.88], [6.783, 5.975, 4.992], [7.9, 9.32, 0.701], [3.194, 1.304, 1.48], [4.116, 5.718, 3.904], [3.617, 3.976, 0.891], [0.268, 9.243, 8.895], [2.901, 2.263, 5.178], [4.584, 5.957, 8.064]], "Si": [[10.751, 3.265, 2.98], [6.084, 9.216, 0.673], [10.493, 5.56, 2.299], [0.854, 7.627, 8.102], [0.339, 0.826, 0.199], [9.702, 5.402, 11.036], [10.606, 3.918, 7.735], [10.258, 6.066, 8.649], [9.642, 9.768, 9.605], [5.676, 9.612, 9.372], [2.18, 2.824, 1.233], [7.384, 1.957, 10.186], [6.164, 0.678, 8.434], [4.856, 3.517, 2.186], [2.188, 1.948, 6.921], [10.106, 3.168, 10.498], [6.785, 2.771, 1.246], [4.541, 3.129, 10.513], [7.538, 4.968, 0.972], [10.335, 1.352, 8.34], [8.293, 6.668, 7.304], [9.675, 1.346, 1.739], [3.431, 9.292, 8.562], [4.525, 1.145, 5.596], [0.091, 10.27, 7.256], [6.938, 1.07, 3.129], [2.394, 10.618, 6.844], [1.74, 9.455, 10.165], [7.714, 9.243, 8.064]]}}, "structure_relaxed_by_dft": {"cubic_cell_side_angstrom": 11.05, "positions_angstrom": {"C": [[0.973, 2.638, 10.778], [1.791, 6.541, 4.05], [9.13, 10.667, 3.967], [3.254, 6.532, 6.126], [2.641, 7.638, 1.251], [10.465, 7.08, 4.499], [2.893, 6.288, 1.708], [5.41, 0.572, 2.191], [3.187, 2.45, 9.353], [9.264, 3.072, 8.646], [3.655, 2.096, 8.035], [6.87, 4.405, 8.856], [6.38, 6.318, 0.641], [1.704, 10.758, 0.318], [8.907, 5.856, 3.188], [3.379, 9.744, 4.369], [2.216, 2.565, 4.098], [5.885, 7.434, 0.742], [4.338, 6.099, 5.297], [0.998, 7.537, 6.229], [6.899, 0.306, 5.908], [10.02, 0.55, 10.023], [4.591, 5.386, 9.39], [2.835, 6.973, 9.957], [2.895, 6.072, 3.231], [2.34, 7.852, 10.933], [8.09, 6.49, 5.404], [7.226, 10.819, 7.068], [5.645, 6.031, 5.859], [8.969, 9.125, 0.097], [2.67, 7.371, 8.53], [10.371, 3.422, 4.753], [9.119, 1.512, 10.913], [2.855, 0.008, 1.087], [4.41, 1.59, 2.167], [9.116, 6.539, 4.417], [3.568, 5.853, 10.356], [3.467, 6.619, 7.537], [3.14, 8.97, 3.387], [7.848, 3.365, 9.078], [8.63, 0.431, 2.982], [7.692, 5.326, 2.824], [5.227, 5.025, 3.294], [5.753, 5.839, 7.263], [10.463, 3.741, 5.935], [0.898, 2.548, 8.202], [5.087, 10.32, 1.733], [3.719, 10.016, 1.497], [3.356, 5.415, 0.674], [10.868, 7.983, 5.552], [3.087, 8.769, 2.051], [10.284, 9.24, 5.835], [6.279, 0.955, 4.916], [6.564, 5.413, 3.702], [1.755, 2.577, 9.491], [4.795, 1.548, 7.491], [5.573, 4.384, 9.591], [1.526, 2.897, 3.007], [1.989, 6.846, 5.501], [0.418, 6.567, 3.625], [3.491, 10.551, 5.406], [6.995, 5.461, 7.868], [9.568, 9.917, 4.857], [6.802, 5.995, 4.994], [7.914, 9.312, 0.709], [3.224, 1.324, 1.464], [4.127, 5.721, 3.906], [3.615, 3.99, 0.9], [0.264, 9.258, 8.899], [2.871, 2.265, 5.208], [4.597, 5.967, 8.07]], "Si": [[10.718, 3.245, 2.965], [6.102, 9.216, 0.669], [10.528, 5.558, 2.302], [0.857, 7.642, 8.092], [0.351, 0.819, 0.208], [9.735, 5.401, 11.044], [10.624, 3.944, 7.737], [10.26, 6.085, 8.645], [9.647, 9.774, 9.6], [5.704, 9.589, 9.344], [2.178, 2.834, 1.245], [7.392, 1.929, 10.178], [6.191, 0.676, 8.438], [4.881, 3.517, 2.189], [2.174, 1.93, 6.942], [10.107, 3.165, 10.479], [6.833, 2.81, 1.264], [4.512, 3.151, 10.515], [7.57, 4.999, 0.981], [10.32, 1.381, 8.345], [8.286, 6.707, 7.316], [9.667, 1.324, 1.729], [3.421, 9.312, 8.577], [4.505, 1.095, 5.615], [0.069, 10.279, 7.234], [6.949, 1.132, 3.129], [2.348, 10.575, 6.873], [1.74, 9.453, 10.166], [7.721, 9.202, 8.035]]}}, "run_times": ["melt and quenches on learned NEPs in LAMMPS, and an anneal on PET-MAD-S 1.6, 6 runs (100 atoms): 2,473 to 3,717 s each on 4 vCPUs (AMD EPYC, Intel Xeon).", "r²SCAN+rVV10 relaxation in VASP, 5 runs (100 atoms): 272 to 981 s each on 16 vCPUs (AMD EPYC, Intel Xeon).", "r²SCAN response to a field in VASP, with no result, 3 runs: 43 to 57 s each on 16 vCPUs (Intel Xeon).", "r²SCAN+rVV10 elastic constants in VASP, 5 runs (100 atoms): 595 to 997 s each on 16 vCPUs (AMD EPYC, Intel Xeon).", "HSE06 levels in VASP, 4 runs (100 atoms): 78 to 185 s each on 16 vCPUs (AMD EPYC, Intel Xeon).", "r²SCAN optical spectrum in VASP, 4 runs (100 atoms): 283 to 517 s each on 16 vCPUs (AMD EPYC, Intel Xeon).", "r²SCAN response to a field in VASP (100 atoms): 1,815 s on 16 vCPUs (AMD EPYC).", "a step, with no result: 6,878 s on 16 vCPUs (AMD EPYC).", "r²SCAN+rVV10 force constants in VASP (100 atoms): 624 s on 16 vCPUs (AMD EPYC)."]}